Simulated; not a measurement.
{"formula": "Cu2BeSiS4", "space_group": "I-42m", "property": "point defect", "of": {"defect": "Cu vacancy"}, "method": {"name": "r²SCAN supercell at one k-point, searched from several starting structures in PBEsol, corrected for its size, and set against HSE06's band edges", "program": "VASP 6.6.1, with our DFT code for the band edges and the permittivity, and pydefect 0.10.1 for the correction"}, "notes": ["Charges from +1 to −1 were calculated, in a supercell of 48 atoms whose images lie 9.5 Å apart. There, at one mean-value k-point, away from Γ, VASP relaxed six defect structures with PBEsol, and then, with r²SCAN, the best at each charge that the defect held. A relaxation stops, often at its first step in the second functional, once it is predicted to gain under 4 meV more in the first or 8 meV in the second, and that gain is counted. One that runs out of steps may have up to 50 meV left. The size correction (after Kumagai and Oba) uses a static permittivity of 8.3 to 8.8 by axis.", "The remaining notes are on the crystal's structure and ground state.", "r²SCAN puts Cu's and Ag's filled d levels too high, so such a compound's gap is typically 0.6 to 1.1 eV too narrow, and can close."], "caution": "Some of these results are doubtful; see the notes after them.", "structure": {"cell": {"a": 5.005, "c": 10.596}, "sites": [["Cu", "4d", 0, 0.5, 0.25], ["Be", "2a", 0, 0, 0], ["Si", "2b", 0, 0, 0.5], ["S", "8i", 0.2493, 0.2493, 0.1158]], "relaxed_in": "r²SCAN", "starting_structure": "a calculated one, made by putting other elements into a structure from the Materials Project or the Crystallography Open Database and relaxing it with the learned potential PET-OMat"}, "values": {"host_band_gap_eV": 2.71, "stable_charges": [0, -1], "transition_levels": [{"charges": "0/-1", "above_valence_band_eV": 0.15, "below_conduction_band_eV": 2.56, "kind": "shallow acceptor"}], "formation_energy_with_fermi_level_at_valence_band_top_eV": {"0": 1.07, "-1": 1.22}, "formation_energy_with_fermi_level_in_mid_gap_eV": -0.14, "growth_for_these_energies": {"favours_the_defect": "most", "chemical_potentials_from_elements_at_0_K_eV": {"Cu": -0.03}, "in_equilibrium_with": ["the phases into which the crystal would decompose, in its place", "solid Cu₄Si from our own calculations", "solid SiS₂ from the Materials Project", "solid Cu₅Si₂S₇ (structure by analogy)"]}}, "ground_state": {"method": "r²SCAN", "program": "our DFT code", "energy_above_hull_meV_per_atom": 35, "magnetic_order": "none"}, "notes_on_the_results": {"notes": ["Aligned by the mean electrostatic potential, HSE06's valence-band top lies 0.72 eV below r²SCAN's, and its conduction-band bottom 0.12 eV above r²SCAN's, whose gap is 1.88 eV with the supercell's settings. Unless it is said below, a deep level stays put while those edges move, so its depth changes by that edge's shift.", "The level (0/−1) is shallow: no deeper state of its hole was found by a search that began in PBEsol, and a hydrogen-like model with a calculated band mass of 0.83 free-electron masses binds it by roughly 0.15 eV.", "At a charge of −1, its 4 nearest S (at first 2.27 Å away) move about 0.05 Å inwards.", "These energies put the crystal 20 meV per atom above its competing phases of other formulas, which is within the functional's error, so it is taken as level with them, which narrows the chemical potentials' range or fixes them.", "With the Fermi level less than 1.49 eV below the conduction-band bottom its energy is below zero, so it would form until it had pushed the Fermi level back.", "HSE06 often makes so wide a gap too narrow, by a few tenths of an eV or, in the widest, by over 2 eV, so levels may lie further from one edge or both than is given, and one just inside the true gap may be missed. The edges' error also passes into the formation energies of charged states, and of those with a shallow or localised carrier.", "The remaining notes are on the crystal's structure and ground state.", "The crystal lies 35 meV per atom above another structure of this formula, one from our own calculations in space group I-4."], "on_the_method": {"known_error": "This sort of defect wasn't checked systematically, but donors' levels deeper than 0.1 eV were 0.4 eV from measured ones on average, and anion vacancies' 0.6 eV; formation energies were 0.5 eV off for Schottky and Frenkel pairs, nearly all in halides, and a like calculation of neutral oxygen vacancies was 0.8 eV off."}}, "run_times": {"this_property": ["Our DFT code, r²SCAN single point (8 atoms, 75 k-points): 7 s on 4 vCPUs (AMD EPYC).", "Our DFT code, HSE06 single point with band energies (8 atoms, 75 k-points, bands at 4 k-points): 46 s on 16 vCPUs (AMD EPYC).", "Our DFT code, r²SCAN single point with band energies (8 atoms, 147 k-points, bands at 4 k-points): 11 s on 4 vCPUs (AMD EPYC).", "Our DFT code, r²SCAN DFPT Γ-point phonons, permittivity and Born charges with their ground state (8 atoms, 128 k-points, further k-points of its own for the field's response): 20 s on 16 vCPUs (AMD EPYC).", "pydefect, finite-size charge corrections, 5 runs: 2 to 3 s each on 4 vCPUs (AMD EPYC), summing to 12 s.", "Its runs, timed or not, include those on the perfect crystal, and any on an element, but not those behind its hull of competing phases."]}}